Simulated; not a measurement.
{"formula": "Ca3Mg7Zn2", "space_group": "R-3m", "property": "Bader charges", "method": {"name": "r²SCAN, with Bader's analysis of the density", "program": "our DFT code", "known_error": "In our tests on over 100 crystals, our DFT code's and VASP's mean charges of an element differed by 0.01 e in the median, and by about 0.3 e at most, in perchlorates, where our DFT code's match a calculation with all the electrons."}, "notes": ["Sites are numbered by element in the order of the structure's list, and are given only where an element's atoms differ by 0.05 e or more.", "A Bader charge is not an oxidation state: in a salt it's usually smaller, and in an alloy it also counts how the atoms share the space.", "Our own script averages the atoms' charges, and gives any maximum of the density on a bond between two like atoms of a non-metal or metalloid to those atoms.", "Electrons between the atoms, as in an electride, count as an atom's unless the density has a maximum there."], "structure": {"cell": {"a": 6.103, "c": 28.323}, "sites": [["Ca", "3a", 0, 0, 0], ["Ca", "6c", 0, 0, 0.1437], ["Mg", "3b", 0, 0, 0.5], ["Mg", "18h", 0.1658, 0.8342, 0.2568], ["Zn", "6c", 0, 0, 0.3336]], "relaxed_in": "r²SCAN", "starting_structure": "a calculated one from the Alexandria database"}, "values": {"mean_charges_e": {"Ca": 1.29, "Mg": 0.32, "Zn": -3.05}, "charges_of_unlike_sites_e": {"Ca1": 1.37, "Ca2": 1.25, "Mg1": -0.51, "Mg2": 0.46}, "mean_basin_volumes_Å3": {"Ca": 17.8, "Mg": 21.7, "Zn": 49.8}}, "ground_state": {"method": "r²SCAN", "program": "our DFT code", "energy_above_hull_meV_per_atom": 31, "magnetic_order": "none"}, "run_times": {"this_property": ["Our DFT code, r²SCAN single point with Bader charges (12 atoms, 320 k-points): 34 s on 4 vCPUs (AMD EPYC)."]}}